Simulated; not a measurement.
{"series": "HfO2 with 2n Gd on cation sites, n Si on cation sites and n anion vacancies, in a cell of 32 formula units, stress-free", "what_changes": "the number n", "about": "These values are gathered from the members' own records, and the series may have further members that aren't given here. A pair of members is compared in the methods that have both. The methods disagree on it if two put it in opposite orders, each by more than any stated margin, and it's otherwise too close to tell if one is within that margin. Signs are counted likewise. A percentage is null where the mean size is within the margin. Agreement between methods doesn't show that they're right.", "quantities": [{"quantity": "the monoclinic (P2₁/c) phase's energy over the polar phase's, in meV per formula unit", "methods_and_checks": ["DFT, from structures that the learned potential PET-MAD proposed. Each semilocal functional has its own relaxations, and any other method is a single point on those of r²SCAN+rVV10. The nearest checks against measurements follow, for r²SCAN+rVV10. The tetragonal phase's energy over the monoclinic's at 0 K, against the heats of that change in hot HfO2 and ZrO2: 28% too high on 2 values (mark 30%); the change is 98% off. This missed our marks. Whether the dopants with which one lab found a high remanent polarisation (Y, La, Sr, Ba, Nd, Sm and Er) favour polar over monoclinic HfO2, at 6.25%, more than those with a low one (Al, Ga, In, Mg, Co and Ni): 42 of 42 pairs go the right way. This met our marks. The order within either group wasn't tested. Which way HfO2's phases move with more Y, Sr, Ba, Mg or Ce, against experiment: 5 of 6 go the right way. This met our marks. The wrong one is Mg's."], "members": [{"member": "n = 0 (Hf32O64)", "r²SCAN+rVV10": -44.2, "r²SCAN": -61.7, "PBEsol": -60.8, "LDA": -49.6, "HSE06": -69.3, "RPA@r²SCAN": -45.1}, {"member": "n = 1 (Hf29Gd2SiO63)", "r²SCAN+rVV10": -29.4, "r²SCAN": -47.3, "PBEsol": -45.6, "LDA": -33.0, "HSE06": -56.9}, {"member": "n = 2 (Hf26Gd4Si2O62)", "note": "Its own record lists a doubt. The cell that is listed as the polar phase is strongly distorted, and lies 33% of the way to the tetragonal phase.", "r²SCAN": -14.5, "PBEsol": -19.0, "LDA": -10.0, "HSE06": -24.7}]}, {"quantity": "the tetragonal (P4₂/nmc) phase's energy over the polar phase's, in meV per formula unit", "methods_and_checks": ["DFT, from structures that the learned potential PET-MAD proposed. Each semilocal functional has its own relaxations, and any other method is a single point on those of r²SCAN+rVV10. The nearest checks against measurements follow, for r²SCAN+rVV10. The tetragonal phase's energy over the monoclinic's at 0 K, against the heats of that change in hot HfO2 and ZrO2: 28% too high on 2 values (mark 30%); the change is 98% off. This missed our marks. Whether the dopants with which one lab found a high remanent polarisation (Y, La, Sr, Ba, Nd, Sm and Er) favour polar over monoclinic HfO2, at 6.25%, more than those with a low one (Al, Ga, In, Mg, Co and Ni): 42 of 42 pairs go the right way. This met our marks. The order within either group wasn't tested. Which way HfO2's phases move with more Y, Sr, Ba, Mg or Ce, against experiment: 5 of 6 go the right way. This met our marks. The wrong one is Mg's."], "members": [{"member": "n = 0 (Hf32O64)", "r²SCAN+rVV10": 81.3, "r²SCAN": 82.7, "PBEsol": 75.3, "LDA": 68.3, "HSE06": 77.2, "RPA@r²SCAN": 74.4}, {"member": "n = 1 (Hf29Gd2SiO63)", "note": "Its own record lists a doubt. The cell that is listed as tetragonal is so only on average. It has distorted with the cell's own period, and only 47% of the Hf and Zr that could have eight bonds keep them. An undistorted tetragonal phase would lie higher.", "r²SCAN+rVV10": -10.0, "r²SCAN": -9.9, "PBEsol": -8.7, "LDA": -13.2, "HSE06": -13.4}, {"member": "n = 2 (Hf26Gd4Si2O62)", "note": "Its own record lists a doubt. The cell that is listed as the polar phase is strongly distorted, and lies 33% of the way to the tetragonal phase. The cell that is listed as tetragonal is so only on average. It has distorted with the cell's own period, and only 41% of the Hf and Zr that could have eight bonds keep them. An undistorted tetragonal phase would lie higher.", "r²SCAN": -57.1, "PBEsol": -62.3, "LDA": -73.6, "HSE06": -58.3}]}, {"quantity": "the polar phase's gap, in eV", "methods_and_checks": ["DFT, from structures that the learned potential PET-MAD proposed. Each semilocal functional has its own relaxations, and any other method is a single point on those of r²SCAN+rVV10. The gap counts a defect's level. The nearest checks against measurements follow. The HSE06 gap, against a film of Hf0.5Zr0.5O2: 6% too high on 1 value (mark 10%). This met our marks."], "members": [{"member": "n = 0 (Hf32O64)", "r²SCAN+rVV10": 4.98, "r²SCAN": 4.98, "PBEsol": 4.38, "LDA": 4.37, "HSE06": 6.14, "G₀W₀@r²SCAN": 6.47}, {"member": "n = 1 (Hf29Gd2SiO63)", "r²SCAN+rVV10": 4.48, "r²SCAN": 4.53, "PBEsol": 3.95, "LDA": 3.92, "HSE06": 5.61}, {"member": "n = 2 (Hf26Gd4Si2O62)", "note": "Its own record lists a doubt. The cell that is listed as the polar phase is strongly distorted, and lies 33% of the way to the tetragonal phase.", "r²SCAN+rVV10": 4.44, "r²SCAN": 4.61, "PBEsol": 3.96, "LDA": 3.92, "HSE06": 5.57}], "agreement": {"margin": 0.03, "all methods": {"on_each_member's_sign": {"agree": 3, "disagree": 0}, "on_each_pair's_order": {"agree": 2, "disagree": 1}}, "r²SCAN against r²SCAN+rVV10": {"on_each_member's_sign": {"agree": 3, "disagree": 0}, "on_each_pair's_order": {"agree": 2, "disagree": 1}, "mean_difference": 0.0733, "mean_absolute_difference_as_percent_of_the_mean_size": 1.6, "mean_absolute_difference_in_changes_between_members_as_percent_of_their_mean_size": 31.5}, "PBEsol against r²SCAN+rVV10": {"on_each_member's_sign": {"agree": 3, "disagree": 0}, "on_each_pair's_order": {"agree": 2, "disagree": 0, "too_close_to_tell": 1}, "mean_difference": -0.537, "mean_absolute_difference_as_percent_of_the_mean_size": 11.6, "mean_absolute_difference_in_changes_between_members_as_percent_of_their_mean_size": 22.2}, "LDA against r²SCAN+rVV10": {"on_each_member's_sign": {"agree": 3, "disagree": 0}, "on_each_pair's_order": {"agree": 2, "disagree": 0, "too_close_to_tell": 1}, "mean_difference": -0.563, "mean_absolute_difference_as_percent_of_the_mean_size": 12.2, "mean_absolute_difference_in_changes_between_members_as_percent_of_their_mean_size": 16.7}, "HSE06 against r²SCAN+rVV10": {"on_each_member's_sign": {"agree": 3, "disagree": 0}, "on_each_pair's_order": {"agree": 3, "disagree": 0}, "mean_difference": 1.14, "mean_absolute_difference_as_percent_of_the_mean_size": 24.6, "mean_absolute_difference_in_changes_between_members_as_percent_of_their_mean_size": 5.6}}}, {"quantity": "the barrier to uniform reversal by the tetragonal structure, in meV per formula unit", "methods_and_checks": ["DFT, from structures that the learned potential PET-MAD proposed. Each semilocal functional has its own relaxations, and any other method is a single point on those of r²SCAN+rVV10. A barrier is its top over the starting state, so it leaves out the larger climb from any lower structure on the way. Barriers have no measured values. The nearest checks against measurements follow, for r²SCAN+rVV10. The steepest slope of a uniform reversal's energy against its polarisation, on the route where it's least, against the coercive fields along c of (111) HfO2 films with Ce, Y or Zr: 7.7 times as large on 5 values (mark 50%). This missed our marks. Films switch by nuclei and moving walls."], "members": [{"member": "n = 0 (Hf32O64)", "r²SCAN+rVV10": 85.6, "r²SCAN": 84.6, "PBEsol": 79.8, "LDA": 78.9, "HSE06": 80.2, "RPA@r²SCAN": 83.9}, {"member": "n = 1 (Hf29Gd2SiO63)", "r²SCAN+rVV10": 55.0, "r²SCAN": 53.8, "PBEsol": 52.0, "LDA": 50.2, "HSE06": 52.3}, {"member": "n = 2 (Hf26Gd4Si2O62)", "note": "Its own record lists a doubt. The cell that is listed as the polar phase is strongly distorted, and lies 33% of the way to the tetragonal phase. On the route by the tetragonal structure, in r²SCAN+rVV10, r²SCAN, PBEsol and LDA, an atom ends on another site than its own, as when it fills a vacancy. That hop is part of the route's energies and of the charge that it moves.", "r²SCAN": 79.6, "PBEsol": 58.8, "LDA": 74.4, "HSE06": 78.8}]}, {"quantity": "the barrier to uniform reversal across the cation planes, in meV per formula unit", "methods_and_checks": ["DFT, from structures that the learned potential PET-MAD proposed. Each semilocal functional has its own relaxations, and any other method is a single point on those of r²SCAN+rVV10. A barrier is its top over the starting state, so it leaves out the larger climb from any lower structure on the way. Barriers have no measured values. The nearest checks against measurements follow, for r²SCAN+rVV10. The steepest slope of a uniform reversal's energy against its polarisation, on the route where it's least, against the coercive fields along c of (111) HfO2 films with Ce, Y or Zr: 7.7 times as large on 5 values (mark 50%). This missed our marks. Films switch by nuclei and moving walls."], "members": [{"member": "n = 0 (Hf32O64)", "r²SCAN+rVV10": 167.7, "r²SCAN": 182.0, "PBEsol": 170.5, "LDA": 166.2, "HSE06": 200.1, "RPA@r²SCAN": 180.2}, {"member": "n = 1 (Hf29Gd2SiO63)", "r²SCAN+rVV10": 147.3, "r²SCAN": 160.5, "PBEsol": 144.3, "LDA": 139.0, "HSE06": 175.9}, {"member": "n = 2 (Hf26Gd4Si2O62)", "note": "Its own record lists a doubt. The cell that is listed as the polar phase is strongly distorted, and lies 33% of the way to the tetragonal phase.", "r²SCAN": 207.8, "PBEsol": 184.4, "LDA": 173.3, "HSE06": 218.5}]}, {"quantity": "the barrier on the lowest free path found, in meV per formula unit", "methods_and_checks": ["DFT, from structures that the learned potential PET-MAD proposed. Each semilocal functional has its own relaxations, and any other method is a single point on those of r²SCAN+rVV10. A barrier is its top over the starting state, so it leaves out the larger climb from any lower structure on the way. On a free path the rows of atoms needn't reverse in step, so its barrier depends on the cell's size. The main method is r²SCAN+rVV10. The other methods have only the saddle that is highest in the main one. Barriers have no measured values. The nearest checks against measurements follow, for r²SCAN+rVV10. The steepest slope of a uniform reversal's energy against its polarisation, on the route where it's least, against the coercive fields along c of (111) HfO2 films with Ce, Y or Zr: 7.7 times as large on 5 values (mark 50%). This missed our marks. Films switch by nuclei and moving walls."], "members": [{"member": "n = 0 (Hf32O64)", "r²SCAN+rVV10": 60.9, "r²SCAN": 65.4, "PBEsol": 60.0, "LDA": 59.7}, {"member": "n = 1 (Hf29Gd2SiO63)", "note": "No value, for a reason that its own record gives."}, {"member": "n = 2 (Hf26Gd4Si2O62)", "note": "Not every route had a reversed state to search towards. The free path began as the route by the tetragonal structure. Its own record lists a doubt. The cell that is listed as the polar phase is strongly distorted, and lies 33% of the way to the tetragonal phase. On the route by the tetragonal structure, in r²SCAN+rVV10, r²SCAN, PBEsol and LDA, an atom ends on another site than its own, as when it fills a vacancy. That hop is part of the route's energies and of the charge that it moves. In PET-MAD the free path passes through a structure 54 meV per formula unit below both polar states. The barrier that is given counts from the start, and the climb out of that structure is larger.", "r²SCAN": 22.0, "PBEsol": 18.7, "LDA": 22.7, "HSE06": 21.0}]}, {"quantity": "the polarisation that reverses by the tetragonal structure, in μC/cm²", "methods_and_checks": ["DFT, from structures that the learned potential PET-MAD proposed. Each semilocal functional has its own relaxations, and any other method is a single point on those of r²SCAN+rVV10. The nearest checks against measurements follow, for r²SCAN+rVV10. The polarisation by the tetragonal route, against spontaneous ones inferred from Y-doped HfO2 films: 12% off on 3 values (mark 20%). This met our marks. That polarisation, against √3 times the remanent one of (111) HfO2 films with Ce, Y or Zr: 2.1 times as large on 5 values (mark 20%); the changes are 46% off; 2 of 2 go the right way. This missed our marks. A remanent value counts only the part of a film that is polar and switches."], "members": [{"member": "n = 0 (Hf32O64)", "r²SCAN+rVV10": 53.9, "r²SCAN": 52.2, "PBEsol": 54.4, "LDA": 56.9}, {"member": "n = 1 (Hf29Gd2SiO63)", "r²SCAN+rVV10": 45.2, "r²SCAN": 43.7, "PBEsol": 46.0, "LDA": 48.0}, {"member": "n = 2 (Hf26Gd4Si2O62)", "note": "Its own record lists a doubt. The cell that is listed as the polar phase is strongly distorted, and lies 33% of the way to the tetragonal phase. On the route by the tetragonal structure, in r²SCAN+rVV10, r²SCAN, PBEsol and LDA, an atom ends on another site than its own, as when it fills a vacancy. That hop is part of the route's energies and of the charge that it moves.", "r²SCAN": 33.5, "PBEsol": 37.3, "LDA": 41.3}]}, {"quantity": "the polarisation that reverses across the cation planes, in μC/cm²", "methods_and_checks": ["DFT, from structures that the learned potential PET-MAD proposed. Each semilocal functional has its own relaxations, and any other method is a single point on those of r²SCAN+rVV10. The nearest checks against measurements follow, for r²SCAN+rVV10. The polarisation by the tetragonal route, against spontaneous ones inferred from Y-doped HfO2 films: 12% off on 3 values (mark 20%). This met our marks. That polarisation, against √3 times the remanent one of (111) HfO2 films with Ce, Y or Zr: 2.1 times as large on 5 values (mark 20%); the changes are 46% off; 2 of 2 go the right way. This missed our marks. A remanent value counts only the part of a film that is polar and switches."], "members": [{"member": "n = 0 (Hf32O64)", "r²SCAN+rVV10": 68.2, "r²SCAN": 69.3, "PBEsol": 67.7, "LDA": 67.4}, {"member": "n = 1 (Hf29Gd2SiO63)", "r²SCAN+rVV10": 70.7, "r²SCAN": 71.6, "PBEsol": 70.3, "LDA": 70.3}, {"member": "n = 2 (Hf26Gd4Si2O62)", "note": "Its own record lists a doubt. The cell that is listed as the polar phase is strongly distorted, and lies 33% of the way to the tetragonal phase.", "r²SCAN": 78.1, "PBEsol": 75.5, "LDA": 74.3}]}]}